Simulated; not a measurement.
{"formula": "NaBaP3O9", "space_group": "P2_12_12_1", "property": "relaxed structure and ground state", "method": {"name": "SCAN", "program": "VASP 6.6.1", "in_general": "The crystal is relaxed with density functional theory in VASP, a plane-wave PAW code, using SCAN, a meta-GGA functional, with spin. DFT starts from a learned potential's guess (PET-MAD or PET-OMat) where that lies near the starting structure, and from the starting structure too where the guess goes far. A few collinear magnetic orders are tried wherever a moment survives, and the relaxation keeps the starting symmetry unless such an order lowers it. All this is at 0 K, for perfectly ordered crystals, without zero-point energy, spin–orbit coupling, a Hubbard U or long-range dispersion forces. VASP gives the energies, forces and stresses, and our own optimiser moves the atoms and the cell, with the stress corrected for the finite cutoff."}, "values": {"volume_Å3_per_atom": 13.92, "density_g_per_cm3": 3.39, "formation_energy_eV_per_atom": -2.662, "band_gap_eV": 6.27, "least_direct_gap_eV": 6.27, "magnetic_order": "none"}, "structure": {"cell": {"a": 5.745, "b": 11.047, "c": 12.281}, "sites": [["Na", "4a", 0.1012, 0.0248, 0.3648], ["Ba", "4a", 0.0968, 0.3922, 0.4175], ["P", "4a", 0.0902, 0.3004, 0.6857], ["P", "4a", 0.1019, 0.6515, 0.6433], ["P", "4a", 0.1169, 0.9126, 0.629], ["O", "4a", 0.0117, 0.0613, 0.928], ["O", "4a", 0.0256, 1.0005, 0.548], ["O", "4a", 0.0857, 0.181, 0.7597], ["O", "4a", 0.0812, 0.4038, 0.777], ["O", "4a", 0.1056, 0.779, 0.5792], ["O", "4a", 0.1227, 0.8044, 0.8843], ["O", "4a", 0.1551, 0.0629, 0.1812], ["O", "4a", 0.1687, 0.374, 0.1938], ["O", "4a", 0.1835, 0.6919, 0.1274]], "relaxed_in": "SCAN", "starting_structure": "a measured one from the Crystallography Open Database", "before_relaxation": {"space_group": "P2_12_12_1", "cell": {"a": 5.785, "b": 11.055, "c": 12.278}, "sites": [["Na", "4a", 0.1016, 0.0236, 0.3643], ["Ba", "4a", 0.0985, 0.392, 0.4193], ["P", "4a", 0.0905, 0.2992, 0.6863], ["P", "4a", 0.1043, 0.6526, 0.6424], ["P", "4a", 0.1152, 0.9134, 0.629], ["O", "4a", 0.0069, 0.0623, 0.9303], ["O", "4a", 0.0216, 0.9992, 0.5478], ["O", "4a", 0.0799, 0.1804, 0.7622], ["O", "4a", 0.085, 0.4043, 0.7769], ["O", "4a", 0.1114, 0.7794, 0.5791], ["O", "4a", 0.1168, 0.8027, 0.8846], ["O", "4a", 0.1548, 0.0595, 0.1807], ["O", "4a", 0.1622, 0.3703, 0.1937], ["O", "4a", 0.18, 0.6929, 0.1306]]}}, "measured": ["Measured at an unlisted temperature: a = 5.785 Å, b = 11.055 Å and c = 12.278 Å (Martin and Mitschler, Acta Crystallographica B 28, 2348, 1972; COD 2107409). The relaxed volume is 0.7% smaller. In the measured cell, the relaxed fractional coordinates put every atom within 0.06 Å of its measured place."], "notes_on_the_results": {"notes": ["Relaxed NaBaP₃O₉: space group P2_12_12_1, 56 atoms in the primitive cell, 13.92 Å³ per atom, 3.39 g/cm³", "Neighbours: Na has 6 O at 2.31 to 2.54 Å [NaO₆ octahedron, uneven bonds, angles 72 to 114°; 1 more O at 3.17 Å]. Ba has 8 O at 2.67 to 3.02 Å [1 more O at 3.39 Å]. P1, P2 and P3 have 4 O at 1.48 to 1.64 Å. O1, O2, O7 and O8 have 1 P at 1.48 to 1.49 Å, 1 Na at 2.31 to 2.54 Å and 1 Ba at 2.67 to 2.79 Å. O3, O4 and O5 have 2 P at 1.60 to 1.64 Å (124 to 128° apart). O6 and O9 have 1 P at 1.49 to 1.50 Å, 1 Na at 2.47 to 2.48 Å and 2 Ba at 2.74 to 3.02 Å. The shortest Na–Ba distance is 3.93 Å.", "Formation energy: −2.662 eV per atom, from bcc Na (space group Im-3m), bcc Ba (space group Im-3m), black P (space group Cmce; measured enthalpies usually start from red P or else from white P, which lies higher) and O₂ molecules.", "Magnetism: no moments survive from a start with parallel spins.", "Band gap (SCAN): 6.27 eV, direct, at Γ. The valence bands are as high at the zone-boundary point k = (0.5, 0, 0.5), to within 0.01 eV. Here k is in the reciprocal axes of the conventional cell."]}, "run_times": {"this_calculation": ["The learned potential PET-MAD, first guess at the structure, which DFT may not use (56 atoms): 19 s on 4 vCPUs (AMD EPYC).", "VASP, SCAN single point, 2 runs (56 atoms): 15 min (8 k-points, spin-polarised, light settings) and 22 min (36 k-points) on 16 vCPUs (AMD EPYC).", "The learned potential PET-OMat, finite-difference Hessian to precondition DFT's relaxation (56 atoms): 21 s on 4 vCPUs (AMD EPYC).", "VASP, SCAN relaxation (56 atoms, 8 k-points, 5 steps): 47 min on 16 vCPUs (AMD EPYC).", "VASP, SCAN single point with band energies (56 atoms, 12 k-points, bands at 77 k-points): 75 min on 16 vCPUs (AMD EPYC).", "Together these used 42 vCPU-hours."]}}